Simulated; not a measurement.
{"formula": "Bi2O2Se", "space_group": "I4/mmm", "property": "relaxed structure and ground state", "method": {"name": "optB86b-vdW", "program": "VASP 6.6.1", "in_general": "The crystal is relaxed with density functional theory in VASP, a plane-wave PAW code, using optB86b-vdW, a nonlocal van der Waals functional, with spin. DFT starts from a learned potential's guess (PET-MAD or PET-OMat) where that lies near the starting structure, and from the starting structure too where the guess goes far. A few collinear magnetic orders are tried wherever a moment survives, and the relaxation keeps the starting symmetry unless such an order lowers it. All this is at 0 K, for perfectly ordered crystals, without zero-point energy, spin–orbit coupling or a Hubbard U. VASP gives the energies, forces and stresses, and our own optimiser moves the atoms and the cell, with the stress corrected for the finite cutoff.", "caveats": ["Spin–orbit coupling, which is left out, may narrow or close this gap. In our tests on 266 insulators with bismuth, pooled over methods from PBE and r²SCAN to hybrids and G₀W₀, it took 0.45 eV off the gap in the median, and up to 1.7."]}, "values": {"volume_Å3_per_atom": 18.67, "density_g_per_cm3": 9.41, "formation_energy_eV_per_atom": -1.082, "band_gap_eV": 0.44, "least_direct_gap_eV": 1.4, "magnetic_order": "none"}, "structure": {"cell": {"a": 3.902, "c": 12.261}, "sites": [["Bi", "4e", 0, 0, 0.3537], ["O", "4d", 0, 0.5, 0.25], ["Se", "2a", 0, 0, 0]], "relaxed_in": "optB86b-vdW", "starting_structure": "a calculated one from the Materials Project", "before_relaxation": {"space_group": "I4/mmm", "cell": {"a": 3.891, "c": 12.249}, "sites": [["Bi", "4e", 0, 0, 0.3527], ["O", "4d", 0, 0.5, 0.25], ["Se", "2a", 0, 0, 0]]}}, "notes_on_the_results": {"notes": ["Relaxed Bi₂O₂Se: space group I4/mmm, 5 atoms in the primitive cell, 18.67 Å³ per atom, 9.41 g/cm³", "Neighbours: Bi has 4 O at 2.33 Å and 4 Se at 3.29 Å. O has 4 Bi at 2.33 Å. Se has 8 Bi at 3.29 Å. The shortest Bi–Bi distance is 3.59 Å.", "Formation energy: −1.082 eV per atom, from rhombohedral Bi (space group R-3m), O₂ molecules and trigonal Se (space group P3_121).", "Magnetism: no moments survive from a start with parallel spins.", "Band gap (optB86b-vdW): 0.44 eV, indirect, from a point near k = (0.52, 0, 0.12) to Γ. The least direct gap is 1.40 eV, at Γ. Spin–orbit coupling, which is left out, may narrow or close this gap. In our tests on 266 insulators with bismuth, pooled over methods from PBE and r²SCAN to hybrids and G₀W₀, it took 0.45 eV off the gap in the median, and up to 1.7. Here k is in the reciprocal axes of the conventional cell."]}, "run_times": {"this_calculation": ["VASP, optB86b-vdW single point (5 atoms, 75 k-points, spin-polarised, light settings): 30 s on 16 vCPUs (Intel Xeon).", "The learned potential PET-OMat, finite-difference Hessian to precondition DFT's relaxation, 2 runs (5 atoms): 7 to 8 s each on 4 vCPUs (AMD EPYC).", "VASP, optB86b-vdW relaxation, 2 runs (5 atoms, 3 steps): 56 s (100 k-points) and 81 s (243 k-points) on 16 vCPUs.", "VASP, optB86b-vdW single point with band energies (5 atoms, 243 k-points, bands at 158 k-points): 65 s on 16 vCPUs (AMD EPYC).", "Together these used 63 vCPU-minutes."]}}